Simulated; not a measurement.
{"formula": "Y2Pd4GeSi3", "space_group": "P-4m2", "property": "optical response and colour of a metal", "method": {"name": "r²SCAN", "program": "dft", "known_error": "In our tests on 21 metals, its reflectance near 633 nm missed the measured one by 4 percentage points in the median, but by 19 to 28 in copper, TiN and AuAl₂, and in an earlier test by 38 in VN."}, "notes": ["The spectrum is that of independent particles, without local fields or spin–orbit coupling. The free electrons' damping isn't calculated, but taken as 0.1 eV. The transitions between bands are smeared by 0.1 eV, and their lifetimes, which would smooth peaks and dips, are left out.", "A reflectance is a flat surface's at normal incidence, and the colour is that of its mirror reflection in daylight. They and ε are means over polarisations. The film is free-standing and has that mean ε, and the sunlight is AM1.5G. The sphere is far smaller than the wavelength, and a value for a range is a mean over photon energy.", "The lowest plasmon is taken as the first energy at which ε₁ rises through zero with an ε₂ under 2, or under 5 if that zero is sharp. The strongest peak of energy loss can lie far higher. Over 8 eV ε₁ often grazes zero, so the plasmon can be many eV wide, and another zero could have counted. Its energy hasn't been tested against measurement."], "values": {"unscreened_plasma_energy_of_free_electrons_eV": 5.18, "least_unscreened_plasma_energy_over_polarisations_eV": 3.92, "polarisation_of_plasmon_and_onset": "across c", "lowest_plasmon_eV": 16.7, "interband_onset_eV": null, "reflectance_percent": {"450 nm": 43, "550 nm": 50, "633 nm": 60, "650 nm": 60}, "permittivity_at_633_nm": {"ε1": -6.8, "ε2": 13}, "interband_ε2": {"0.5 eV": 53, "0.75 eV": 37, "1 eV": 24, "1.25 eV": 21, "1.5 eV": 16, "2 eV": 12, "3 eV": 7.5, "5 eV": 7.4}, "plasmonic_quality_−ε1/ε2_at_633_nm": 0.52, "colour_CIELAB": {"L*": 77, "a*": 6, "b*": 10, "C*": 11}, "sunlight_absorbed_by_an_opaque_piece_percent": 39, "daylight_through_a_10_nm_film_percent": 39, "width_of_hyperbolic_range_eV": 0.0, "absorption_of_a_small_sphere_in_water_um2_per_um3": {"400 to 700 nm": 25, "700 to 1350 nm": 6.3}, "mean_interband_ε2_from_800_to_2500_nm": 29}, "structure": {"cell": {"a": 4.169, "c": 10.015}, "sites": [["Y", "2g", 0, 0.5, 0.2497], ["Pd", "1a", 0, 0, 0], ["Pd", "1b", 0.5, 0.5, 0], ["Pd", "2g", 0, 0.5, 0.6325], ["Ge", "1c", 0.5, 0.5, 0.5], ["Si", "1d", 0, 0, 0.5], ["Si", "2g", 0, 0.5, 0.8696]], "relaxed_in": "r²SCAN", "starting_structure": "a calculated one from the Alexandria database"}, "ground_state": {"method": "r²SCAN", "program": "dft", "energy_above_hull_meV_per_atom": 59, "magnetic_order": "none"}, "notes_on_the_results": {"notes": ["The free electrons' plasma energy is 5.18 eV (5.7 across c and 3.9 along c). The plasmon is given for light polarised across c, where the crystal conducts best. That polarisation's ε₁ first rises through zero at 3.10 eV, but with an ε₂ of 7.0 that is too damped to count as a plasmon. The lowest zero that is sharp, or has little loss, is the plasmon at 16.70 eV.", "For light polarised across c, the ε₂ of the transitions between bands is already over 1 at 0.3 eV, the lowest energy that is looked at, so no onset is given. A clear window, in which it stays under 1 just above the plasmon, is looked for only where the plasmon lies under 5 eV.", "At 633 nm, depending on the polarisation, it reflects 59% across c and 61% along c, a contrast of 3 points by the unrounded values.", "The absorption of a small sphere of it in water has no strong, clear peak between 0.5 and 5 eV, but rises to 54 μm² per μm³ by 5 eV. The sphere's plasmon needs ε₁ near −3.5 and a small ε₂.", "From 5.03 eV to 6.47 eV, ε₁ is negative for one polarisation and positive for another, and that is the widest of several such stretches. But to count as hyperbolic it has to be larger in size than ε₂ in both, and no such range is 0.05 eV wide. Within that stretch it comes nearest at 5.87 eV, where ε is 1.5 + 7.1i across c and −1.5 + 7.0i along c."]}, "run_times": {"this_property": ["r²SCAN single point with independent-particle optics (10 atoms, 384 k-points, 192-point k-mesh for the optics, 145 bands, k·p interpolation between the k-points): 1.9 min on 4 vCPUs (AMD EPYC)."]}}